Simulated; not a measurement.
{"formula": "MnFeO(BO3)", "space_group": "Pnma", "property": "a calculation that gave no result", "of": {"calculation": "magnetocrystalline anisotropy", "settings": {"functional": "r2SCAN", "self-consistent": false}}, "method": {"name": "magnetocrystalline anisotropy, for the crystal as relaxed in r²SCAN+U (U = 1.7 eV on Mn and 2.5 eV on Fe)", "program": "dft"}, "notes": ["The remaining notes are on the crystal's structure and ground state.", "In our tests on oxides, the gap in r²SCAN with a U missed measured ones by 0.5 eV on average, and was about as often too wide as too narrow.", "r²SCAN+U can choose the wrong magnetic order, or give one to a crystal that really has none."], "structure": {"cell": {"a": 9.55, "b": 3.158, "c": 9.453}, "sites": [["Mn", "4c", 0.0976, 0.25, 0.1823], ["Fe", "4c", 0.116, 0.25, 0.5641], ["B", "4c", 0.1733, 0.25, 0.8678], ["O", "4c", 0.0047, 0.25, 0.3842], ["O", "4c", 0.0326, 0.25, 0.8729], ["O", "4c", 0.2432, 0.25, 0.7387], ["O", "4c", 0.2495, 0.25, 0.9941]], "relaxed_in": "r²SCAN+U (U = 1.7 eV on Mn and 2.5 eV on Fe)", "starting_structure": "a calculated one from the Materials Project"}, "ground_state": {"method": "r²SCAN+U", "program": "dft", "energy_above_hull_meV_per_atom": 10, "magnetic_order": "ferrimagnetic"}, "notes_on_the_results": {"notes": ["The anisotropy is not settled, since the spins' response to spin–orbit coupling comes out unstable. An unstable response may be the method's fault, or the calculated collinear order may be no minimum.", "The remaining notes are on the crystal's structure and ground state.", "The crystal's relaxation began in space group Pm with 28 atoms in the primitive cell, and ended within 0.03 Å of the higher symmetry of space group Pnma."]}, "run_times": {"this_calculation": ["r²SCAN single point with force-theorem magnetic anisotropy, stopped by an error, 3 runs (28 atoms, 48 k-points, spin-polarised): 56 s to 2.5 min each on 16 vCPUs (AMD EPYC), summing to 5.4 min."]}}